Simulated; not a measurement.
{"formula": "LiCoF6", "space_group": "P-1", "property": "effective masses", "method": {"name": "r²SCAN+U without spin–orbit coupling or phonons, as the bare bands' conductivity masses, averaged over each edge's carriers at 300 K", "program": "The DFT code and BoltzTraP2 26.3.1"}, "notes": ["A carrier's mass is the harmonic mean over directions.", "The distance to the next band is the least at one k-point, among the states within 0.1 eV of the edge.", "The moments are held in their order, which a real crystal may have lost at 300 K. Another order, even of nearly the same energy, can halve or double a heavy mass.", "Values are capped at 50 mₑ. A heavier mass is only rough, and the interpolation's noise can make it far too light.", "These masses can depend strongly on the U, and with the same U two codes differed by a quarter in one of our tests. Real carriers in such a crystal may hop as small polarons, which are left out.", "The remaining notes are on the crystal's structure and ground state.", "The crystal's structure is within 0.1 Å of space group R-3.", "In our tests on five chlorides and bromides, the gap in r²SCAN with a U was up to 1.5 eV too narrow. We have tested no fluoride, whose gap may be several eV too narrow.", "r²SCAN+U can choose the wrong magnetic order, or give one to a crystal that really has none.", "With a U, an order of the d orbitals can distort a crystal far more than it really does."], "caution": "Some of these results are doubtful; see the notes after them.", "values": {"electron_mass_mₑ": 19, "electron_masses_by_direction_mₑ": {"at 7° from [110]": 9.1, "at 9° from the normal to the ab plane": 27, "at 5° from [1−10]": "over 50"}, "electron_density_of_states_mass_mₑ": 16, "effective_density_of_conduction_states_at_300_K_per_cm3": 1.6e+21, "distance_to_the_next_conduction_band_of_its_spin_eV": 0.01, "hole_mass_mₑ": 9.5, "hole_masses_by_direction_mₑ": {"at 3° from c": 4.7, "at 21° from the normal to the ac plane": 10, "at 18° from [1−10]": "over 50"}, "hole_density_of_states_mass_mₑ": 13, "effective_density_of_valence_states_at_300_K_per_cm3": 1.2e+21, "distance_to_the_next_valence_band_of_its_spin_eV": 0.2}, "structure": {"cell": {"a": 4.826, "b": 4.832, "c": 5.165, "alpha": 90.43, "beta": 117.62, "gamma": 119.73}, "sites": [["Li", "1a", 0, 0, 0], ["Co", "1g", 0, 0.5, 0.5], ["F", "2i", 0.1269, 0.724, 0.2664], ["F", "2i", 0.1379, 0.8661, 0.7352], ["F", "2i", 0.4564, 0.5942, 0.7305]], "relaxed_in": "r²SCAN+U (U = 2.3 eV on Co)", "starting_structure": "a calculated one from the Open Quantum Materials Database"}, "ground_state": {"method": "r²SCAN+U", "program": "dft", "energy_above_hull_meV_per_atom": 23, "magnetic_order": "antiferromagnetic"}, "notes_on_the_results": {"notes": ["Electrons: 9.08 mₑ at 7° from [110], 27.1 at 9° from the normal to the ab plane and 70 at 5° from [1−10], with a harmonic mean of 18.6. Their density-of-states mass, with all bands and valleys, is 16.2 mₑ. At the edge's own wavevector, the next band of its spin lies 0.26 eV higher. Among the states within 0.1 eV of the edge, that vertical distance falls to about 0.01 eV.", "Holes: 4.65 mₑ at 3° from c, 10.3 at 21° from the normal to the ac plane and 200 at 18° from [1−10], with a harmonic mean of 9.46. Their density-of-states mass, with all bands and valleys, is 13.2 mₑ. At the edge's own wavevector, the next band of its spin lies 0.34 eV lower. Among the states within 0.1 eV of the edge, that vertical distance falls to about 0.20 eV.", "The gap of these bands, 1.20 eV, is well under HSE06's, 2.79, but HSE06 can overstate the gaps of such compounds, so either may be the nearer.", "The magnetic cell is twice as large as the crystal's primitive cell. That folds the bands, so the next band can be the same one, brought from another wavevector.", "The remaining notes are on the crystal's structure and ground state.", "The crystal's relaxation began in space group R-3 with 8 atoms in the primitive cell, and didn't keep that symmetry."], "on_the_method": {"known_error": "We have no test on magnets or on bands as narrow as its electrons' and holes', whose masses depend strongly on the functional and the U, and whose real carriers often hop as small polarons."}}, "run_times": {"this_property": ["r²SCAN+U single point with band energies, 5 runs (16 atoms, 224 k-points, spin-polarised): from 8 s (bands at 1 k-point) to 1.7 min (bands at 320 k-points) on 16 vCPUs, summing to 3.6 min.", "BoltzTraP2, band interpolation and Boltzmann transport (16 atoms, 14 bands, 431 irreducible k-points): 15 s on 4 vCPUs (Intel Xeon).", "Together these used 59 vCPU-minutes."]}}